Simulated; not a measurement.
{"formula": "Hf4InAlC2", "space_group": "P-3m1", "property": "optical response and colour of a metal", "method": {"name": "r²SCAN", "program": "dft", "known_error": "In our tests on 21 metals, its reflectance near 633 nm missed the measured one by 4 percentage points in the median, but by 19 to 28 in copper, TiN and AuAl₂, and in an earlier test by 38 in VN."}, "notes": ["The spectrum is that of independent particles, without local fields or spin–orbit coupling. The free electrons' damping isn't calculated, but taken as 0.1 eV. The transitions between bands are smeared by 0.1 eV, and their lifetimes, which would smooth peaks and dips, are left out.", "A reflectance is a flat surface's at normal incidence, and the colour is that of its mirror reflection in daylight. They and ε are means over polarisations. The film is free-standing and has that mean ε, and the sunlight is AM1.5G. The sphere is far smaller than the wavelength, and a value for a range is a mean over photon energy.", "The lowest plasmon is taken as the first energy at which ε₁ rises through zero with an ε₂ under 2, or under 5 if that zero is sharp. The strongest peak of energy loss can lie far higher. Over 8 eV ε₁ often grazes zero, so the plasmon can be many eV wide, and another zero could have counted. Its energy hasn't been tested against measurement."], "structure": {"cell": {"a": 3.29, "c": 29.139}, "sites": [["Hf", "2d", "1/3", "2/3", 0.0426], ["Hf", "2d", "1/3", "2/3", 0.2024], ["Hf", "2d", "1/3", "2/3", 0.542], ["Hf", "2d", "1/3", "2/3", 0.7131], ["In", "2d", "1/3", "2/3", 0.3726], ["Al", "2d", "1/3", "2/3", 0.8774], ["C", "1a", 0, 0, 0], ["C", "1b", 0, 0, 0.5], ["C", "2c", 0, 0, 0.2454]], "relaxed_in": "r²SCAN", "starting_structure": "a calculated one, made by putting other elements into a structure from the Materials Project or the Crystallography Open Database and relaxing it with the learned potential PET-OMat"}, "values": {"unscreened_plasma_energy_of_free_electrons_eV": 4.16, "least_unscreened_plasma_energy_over_polarisations_eV": 1.92, "polarisation_of_plasmon_and_onset": "across c", "lowest_plasmon_eV": 15.88, "interband_onset_eV": null, "reflectance_percent": {"450 nm": 45, "550 nm": 45, "633 nm": 51, "650 nm": 51}, "permittivity_at_633_nm": {"ε1": 3.0, "ε2": 18}, "interband_ε2": {"0.5 eV": 20, "0.75 eV": 22, "1 eV": 20, "1.25 eV": 17, "1.5 eV": 17, "2 eV": 17, "3 eV": 14, "5 eV": 9.1}, "colour_CIELAB": {"L*": 73, "a*": 4, "b*": 1, "C*": 4}, "sunlight_absorbed_by_an_opaque_piece_percent": 49, "daylight_through_a_10_nm_film_percent": 30, "width_of_hyperbolic_range_eV": 0.0, "absorption_of_a_small_sphere_in_water_um2_per_um3": {"400 to 700 nm": 15, "700 to 1350 nm": 5.9}, "mean_interband_ε2_from_800_to_2500_nm": 20}, "ground_state": {"method": "r²SCAN", "program": "dft", "energy_above_hull_meV_per_atom": 27, "magnetic_order": "none"}, "notes_on_the_results": {"notes": ["The free electrons' plasma energy is 4.16 eV (4.9 across c and 1.9 along c). The plasmon is given for light polarised across c, where the crystal conducts best. That polarisation's ε₁ first rises through zero at 1.38 eV, but with an ε₂ of 19 that is too damped to count as a plasmon. The lowest zero that is sharp, or has little loss, is the plasmon at 15.88 eV.", "For light polarised across c, the ε₂ of the transitions between bands is already over 1 at 0.3 eV, the lowest energy that is looked at, so no onset is given. A clear window, in which it stays under 1 just above the plasmon, is looked for only where the plasmon lies under 5 eV.", "At 633 nm, by axis, ε is −0.55 + 15i across c and 10 + 25i along c. Depending on the polarisation, it reflects 49% across c and 53% along c, a contrast of 4 points.", "The absorption of a small sphere of it in water has no strong, clear peak between 0.5 and 5 eV, but rises to 55 μm² per μm³ by 5 eV. The sphere's plasmon needs ε₁ near −3.5 and a small ε₂.", "From 5.20 eV to 6.25 eV, ε₁ is negative for one polarisation and positive for another, and that is the widest of several such stretches. But to count as hyperbolic it has to be larger in size than ε₂ in both, and no such range is 0.05 eV wide. Within that stretch it comes nearest at 5.91 eV, where ε is −1.2 + 7.3i across c and 1.5 + 9.6i along c."]}, "run_times": {"this_property": ["r²SCAN single point with independent-particle optics (16 atoms, 338 k-points, 252 bands, k·p interpolation between the k-points): 77 s on 16 vCPUs (AMD EPYC)."]}}